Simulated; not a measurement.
{"formula": "Pt9InGa2", "space_group": "P4/mmm", "property": "optical response and colour of a metal", "method": {"name": "r²SCAN", "program": "dft", "known_error": "In our tests on 21 metals, its reflectance near 633 nm missed the measured one by 4 percentage points in the median, but by 19 to 28 in copper, TiN and AuAl₂, and in an earlier test by 38 in VN."}, "notes": ["The spectrum is that of independent particles, without local fields or spin–orbit coupling. The free electrons' damping isn't calculated, but taken as 0.1 eV. The transitions between bands are smeared by 0.1 eV, and their lifetimes, which would smooth peaks and dips, are left out.", "A reflectance is a flat surface's at normal incidence, and the colour is that of its mirror reflection in daylight. They and ε are means over polarisations. The film is free-standing and has that mean ε, and the sunlight is AM1.5G. The sphere is far smaller than the wavelength, and a value for a range is a mean over photon energy.", "The lowest plasmon is taken as the first energy at which ε₁ rises through zero with an ε₂ under 2, or under 5 if that zero is sharp. The strongest peak of energy loss can lie far higher. Over 8 eV ε₁ often grazes zero, so the plasmon can be many eV wide, and another zero could have counted. Its energy hasn't been tested against measurement."], "values": {"unscreened_plasma_energy_of_free_electrons_eV": 3.93, "least_unscreened_plasma_energy_over_polarisations_eV": 3.22, "polarisation_of_plasmon_and_onset": "across c", "lowest_plasmon_eV": 21.02, "interband_onset_eV": null, "reflectance_percent": {"450 nm": 66, "550 nm": 64, "633 nm": 62, "650 nm": 62}, "permittivity_at_633_nm": {"ε1": 10, "ε2": 42}, "interband_ε2": {"0.5 eV": 24, "0.75 eV": 23, "1 eV": 27, "1.25 eV": 26, "1.5 eV": 26, "2 eV": 42, "3 eV": 15, "5 eV": 7.3}, "colour_CIELAB": {"L*": 84, "a*": -2, "b*": -1, "C*": 3}, "sunlight_absorbed_by_an_opaque_piece_percent": 40, "daylight_through_a_10_nm_film_percent": 10, "width_of_hyperbolic_range_eV": 0.0, "absorption_of_a_small_sphere_in_water_um2_per_um3": {"400 to 700 nm": 10, "700 to 1350 nm": 3.4}, "mean_interband_ε2_from_800_to_2500_nm": 25}, "structure": {"cell": {"a": 3.947, "c": 11.822}, "sites": [["Pt", "1a", 0, 0, 0], ["Pt", "2e", 0, 0.5, 0.5], ["Pt", "2g", 0, 0, 0.3375], ["Pt", "4i", 0, 0.5, 0.175], ["In", "1c", 0.5, 0.5, 0], ["Ga", "2h", 0.5, 0.5, 0.3355]], "relaxed_in": "r²SCAN", "starting_structure": "a calculated one from the Alexandria database"}, "ground_state": {"method": "r²SCAN", "program": "dft", "energy_above_hull_meV_per_atom": 17, "magnetic_order": "none"}, "notes_on_the_results": {"notes": ["The free electrons' plasma energy is 3.93 eV (4.2 across c and 3.2 along c). The plasmon is given for light polarised across c, where the crystal conducts best. That polarisation's ε₁ first rises through zero at 0.73 eV, but with an ε₂ of 26 that is too damped to count as a plasmon. The lowest zero that is sharp, or has little loss, is the plasmon at 21.02 eV.", "Up to 8 eV, the mean ε₂ of the transitions between bands has a local peak of 42 at 2.0 eV. For light polarised across c, the ε₂ of the transitions between bands is already over 1 at 0.3 eV, the lowest energy that is looked at, so no onset is given. A clear window, in which it stays under 1 just above the plasmon, is looked for only where the plasmon lies under 5 eV.", "Between 0.5 and 5 eV, a small sphere of it in water absorbs with its most prominent peak at 4.76 eV, where its cross-section for each volume is 70 μm² per μm³ and ε is −1.6 + 6.6i for the polarisation that absorbs most. The sphere's plasmon needs ε₁ near −3.5 and a small ε₂."]}, "run_times": {"this_property": ["r²SCAN single point with independent-particle optics (12 atoms, 324 k-points, 162-point k-mesh for the optics, 203 bands, k·p interpolation between the k-points): 2.8 min on 4 vCPUs (Intel Xeon)."]}}